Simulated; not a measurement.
{"step": "CHOH* → HCO* + H*", "face": "γ-TiAl(110)", "about": "Part of a network of reactions for the thermal atomic layer deposition of TiAl on itself. The slab was cut from the crystal at rev-vdW-DF2's lattice (a = 2.808, c = 4.064 Å), and is 8.4 Å thick, with its lowest 57% of atoms held and Al outermost. Its indices are those of the usual four-atom cell, whose a is √2 times that one. In rev-vdW-DF2 it had the lowest surface energy, by only 1 to 3%, of 8 endings of 5 low-index faces that aren't polar, each in its smallest cell, at chemical potentials midway between those of the film's equilibria with its two neighbouring solids. In rev-vdW-DF2's tests of this slab with Cl, CO and an adatom, a finer k-mesh than the energies' moved an energy of adsorption by up to 0.02 eV (1.3%), a wider cell (where the site was the same) by 0.02 eV (1.4%), and more held layers by 0.09 eV (6.0%), where the percentages are of those energies' mean size. The film is taken to be this form of the crystal, though it may grow in another, or be amorphous. The clean slab has no moment in rev-vdW-DF2, but r²SCAN+rVV10 has a magnetic state that is 5 meV an atom lower, which isn't used.", "method": "Plane-wave PAW DFT in our DFT code. rev-vdW-DF2 made the structures and vibrations, from starts that learned potentials proposed, and r²SCAN+rVV10, optB88-vdW and RPBE are single points on those structures. optB88-vdW is close kin to rev-vdW-DF2, so their agreement shows little, and RPBE has no dispersion, so it binds large fragments too weakly. A star marks what is adsorbed. Each fragment is alone in its cell on a clean face, where a film that grows is crowded and rough. Energies are electronic, with no zero-point energy unless they say so. The slab is Al48Ti36, with its lowest 48 atoms held, in a cell of 1.37 nm² by 22.5 Å, with a dipole correction. Its k-mesh is 2×2 shifted for structures and 3×3 for energies, which are extrapolated from a Gaussian smearing of 0.2 eV. Each energy had a search for lower electronic states. rev-vdW-DF2's also tested for a magnet, and the other methods have spin only where it found one. Wavenumbers are with the slab held still, so by the reduced mass the stretch of a bond to one of its atoms is too low, by up to about half where that atom is much the lighter. Reactants and products are each at their lowest found, and apart, from runs that aren't among those timed here. Atoms count as bonded within 1.22 times the sum of their covalent radii plus 0.1 Å, and hollows of different stacking aren't told apart.", "search": "The learned potential PET-MAD began 18 scans and 40 guesses with the bonds half made, and refined the lowest, which it also tried at 24 other places. Another learned potential climbed from 32 copies of the lowest tops. DFT tried 3 of the lowest paths, and a lower one may exist. Moves between sites and conformers are taken to be faster than the step. One calculator jumped between all these structures, which is the likely cause of any warning on its trajectory's energy.", "known_errors": ["Against 15 barriers of small molecules on Ru, Rh, Ir and NiAl, derived from measurements (three are those of functionals that match molecular beams, one of them RPBE), the mean absolute error was 0.41 eV (46% of the mean size) in rev-vdW-DF2, 0.50 (55%) in r²SCAN+rVV10, 0.35 (39%) in optB88-vdW and 0.16 (18%) in RPBE. On average rev-vdW-DF2 put the 7 from the gas 0.56 eV (77%) too low, the 5 splittings on the surface 0.29 eV (31%) too low and the 3 recombinations 0.28 eV (22%) too high. In rev-vdW-DF2, 29 differences between them of over 0.2 eV (0.87 on average) were 58% off, and 86% had the right sign. So rev-vdW-DF2 missed our pass mark (0.2 eV and 25%, with differences under 50% off and 85% right in sign). RPBE met it. Trends between faces are barely tested. No measured case had a halogen, a precursor or a large ligand, or was on Mo or a silicide.", "A random 162 steps were searched again on PET-MAD alone, about three times as hard and from another seed. In rev-vdW-DF2 its top was over 0.1 eV lower (about 14% of a typical barrier) in 24, and that much higher in 11. Only 10 of the lower ones were converged saddles that lead to the products, and those were at most 0.5 eV lower.", "As a test of the program alone, VASP made r²SCAN+rVV10 single points on the same structures for 1099 steps of smaller fragments without spin. Its barriers differed from our DFT code's by a mean 0.004 eV (0.6% of their mean size), and by at most 0.03."], "outcome": "The top is a saddle that was converged on DFT's forces, with a negative curvature along its mode. DFT relaxations from its two sides gave the structures before and after it. Those could stop at 0.05 eV/Å, so either may be a shelf and no true minimum.", "top_above_the_reactants_eV": {"rev-vdW-DF2": 0.38, "r²SCAN+rVV10": 0.46, "optB88-vdW": 0.34, "RPBE": 0.5, "range": "0.16 eV, 38% of their mean size (0.12 eV without RPBE)"}, "reaction_energy_eV": {"rev-vdW-DF2": -1.33, "r²SCAN+rVV10": -1.32, "optB88-vdW": -1.44, "RPBE": -1.03, "range": "0.41 eV, 32% of their mean size (0.12 eV without RPBE)", "signs": "agree"}, "rates": {"about": "By transition-state theory, at kT/h over the highest in free energy of the top and the two sides, with no tunnelling, diffusion or count of equivalent paths. Where two fragments meet, a constant is per site, and is to be multiplied by both coverages. The adsorbate's atoms vibrate harmonically on a rigid slab, with imaginary modes and those under 50 cm⁻¹ raised to that, which understates the entropy of what is loosely bound.", "°C": [200, 300, 400], "forward": {"rev-vdW-DF2_zero_point_change_to_the_top_eV": -0.13, "rev-vdW-DF2_prefactor_over_the_top_at_300_°C_per_s": "5.3e+12", "log10_rate_constant_per_s": {"rev-vdW-DF2": [10.1, 10.6, 10.9], "r²SCAN+rVV10": [9.2, 9.9, 10.3], "optB88-vdW": [10.5, 10.9, 11.2], "RPBE": [8.7, 9.4, 10.0], "range": [1.8, 1.5, 1.2], "range_without_RPBE": [1.3, 1.0, 0.9]}}, "backward": {"rev-vdW-DF2_zero_point_change_to_the_top_eV": -0.05, "rev-vdW-DF2_prefactor_over_the_top_at_300_°C_per_s": "1.3e+13", "log10_rate_constant_per_s": {"rev-vdW-DF2": [-4.6, -1.4, 0.8], "r²SCAN+rVV10": [-5.3, -2.1, 0.2], "optB88-vdW": [-5.4, -2.1, 0.2], "RPBE": [-2.7, 0.1, 2.1], "range": [2.7, 2.2, 1.9], "range_without_RPBE": [0.8, 0.7, 0.6]}}}, "in_rev-vdW-DF2": {"apart": {"CHOH*": "C to 2 Al and 2 Ti; H to 1 Ti; O to 1 Al", "HCO*": "C to 1 Al and 1 Ti; O to 1 Al and 2 Ti", "H*": "H to 1 Al and 2 Ti"}, "along_the_path": {"before": {"eV_against_the_top_on_the_structures_mesh": -0.01, "parting_O3–H4_Å": 1.06, "bonded": "C to 1 Al and 2 Ti; O to 1 Al and 1 Ti"}, "top": {"eV_against_the_top_on_the_structures_mesh": 0.0, "parting_O3–H4_Å": 1.13, "bonded": "C to 1 Al and 2 Ti; O to 1 Al and 1 Ti"}, "after": {"eV_against_the_top_on_the_structures_mesh": -1.11, "parting_O3–H4_Å": 2.12, "bonded": "C to 1 Al and 2 Ti; O to 1 Al and 1 Ti; H to 1 Al and 2 Ti"}}, "at_the_top": {"bonds_to_the_slab_Å": {"C1–Al(s)": [2.0], "C1–Ti(s)": [2.3, 2.66], "O3–Al(s)": [1.95], "O3–Ti(s)": [2.31]}, "own_bonds_Å": {"C1–H2": 1.1, "C1–O3": 1.5, "O3–H4": 1.13}, "bader_charge_e": -1.75, "bader_charges_e": {"C1": -0.74, "H2": 0.03, "O3": -1.21, "H4": 0.17}, "work_function_eV": {"clean": 4.29, "with_it": 4.14}, "d_band_centre_of_the_bonded_atoms_when_clean_eV": 1.13, "largest_move_of_a_slab_atom_Å": 0.44, "wavenumbers_cm-1": "455i 176 308 361 385 479 692 783 997 1157 1289 3006", "structure_Å": "C1 0.00 0.00 0.72; H2 -0.50 0.37 1.62; O3 0.15 -1.49 0.87; H4 -0.81 -2.05 0.69; Ti(s) -0.60 -1.01 -1.26; Ti(s) -0.56 1.70 -1.25; Al(s) 1.85 0.53 0.17; Al(s) 1.72 -2.35 0.09"}}, "run_times": ["a search for a fragment's poses with the learned potential PET-MAD (88 atoms): 172 s on 16 vCPUs (AMD EPYC).", "a search for a step's saddles with the learned potential PET-MAD (88 atoms): 1,477 s on 16 vCPUs (AMD EPYC).", "rev-vdW-DF2 search for a saddle and its ends in our DFT code, with the learned potential PET-MAD choosing the steps, 2 runs (88 atoms): 305 to 502 s each on 16 vCPUs (AMD EPYC).", "rev-vdW-DF2 relaxation of a slab in our DFT code (84 atoms): 24 s on 16 vCPUs (AMD EPYC).", "rev-vdW-DF2 single point on a slab in our DFT code, with a search for lower electronic states, 3 runs (84 to 88 atoms): 16 to 269 s each on 16 vCPUs (AMD EPYC).", "r²SCAN+rVV10 single point on a slab in our DFT code, with a search for lower electronic states, 2 runs (84 to 88 atoms): 80 to 107 s each on 16 vCPUs (AMD EPYC).", "optB88-vdW single point on a slab in our DFT code, with a search for lower electronic states, 2 runs (84 to 88 atoms): 35 to 36 s each on 16 vCPUs (AMD EPYC).", "RPBE single point on a slab in our DFT code, with a search for lower electronic states, 2 runs (84 to 88 atoms): 23 to 29 s each on 16 vCPUs (AMD EPYC).", "searches for saddles and their ends with a learned potential, and not DFT (88 atoms): 22 s on one shared H100.", "rev-vdW-DF2 force constants of an adsorbate by finite differences in our DFT code (88 atoms): 245 s on 16 vCPUs (AMD EPYC)."]}